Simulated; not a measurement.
{"formula": "Cs2AcBiSe4", "space_group": "P2/m", "property": "refractive index and optical absorption", "method": {"name": "r²SCAN with spin–orbit coupling, by independent particles, with the shift that would give HSE06's gap without the coupling, and without excitons, local fields or phonons", "program": "dft", "known_error": "In our tests it missed 15 measured gaps of compounds of Tl, Pb or Bi by 0.4 eV on average, mostly too low, and eight refractive indices were 4% too high."}, "notes": ["Each transition is smeared by 0.1 eV, which limits how well an onset is placed.", "The remaining notes are on the crystal's structure and ground state.", "Without spin–orbit coupling, the gap in r²SCAN+rVV10 of a compound of Pb, Bi or Po can be far wider than the real one, as it is in PbTe and Bi₂Te₃.", "With spin–orbit coupling a gap in r²SCAN+rVV10 is usually too narrow, so it needn't be nearer the real one than the gap without."], "caution": "Some of these results are doubtful; see the notes after them.", "structure": {"cell": {"a": 7.698, "b": 4.462, "c": 8.745, "beta": 107.14}, "sites": [["Cs", "1a", 0, 0, 0], ["Cs", "1e", 0.5, 0.5, 0], ["Bi", "1f", 0, 0.5, 0.5], ["Ac", "1g", 0.5, 0, 0.5], ["Se", "2m", 0.2212, 0, 0.6947], ["Se", "2n", 0.2563, 0.5, 0.3011]], "relaxed_in": "r²SCAN+rVV10", "starting_structure": "a calculated one from the Alexandria database"}, "values": {"refractive_index_at_long_wavelengths": 2.59, "electronic_permittivity": 6.72, "refractive_index_at_589_nm": 3.16, "refractive_index_at_589_nm_by_polarisation": {"nearly perpendicular to the ab plane": 2.86, "at 8° from a": 3.14, "along b": 3.45}, "birefringence_at_long_wavelengths": 0.219, "birefringence_at_589_nm": 0.586, "abbe_number": null, "onset_of_direct_absorption_at_1_per_μm_eV": 2.11, "onset_above_band_gap_eV": 0.3, "onset_of_direct_absorption_at_10_per_μm_eV": 2.4, "direct_absorption_at_589_nm_per_μm": 0.98, "efficiency_of_an_ideal_solar_cell_0.5_μm_thick_by_direct_absorption_percent": 16.9}, "ground_state": {"method": "r²SCAN+rVV10", "program": "dft", "energy_above_hull_meV_per_atom": 11, "magnetic_order": "none"}, "notes_on_the_results": {"notes": ["Every transition is moved up by 0.30 eV, which without the coupling would make the least direct gap 2.55 eV, as in HSE06. The coupling narrows r²SCAN's least direct gap by 0.48 eV, to 1.76 eV, which the shift makes 2.07 eV. It narrows r²SCAN's band gap by 0.46 eV, and the same change turns the 2.26 eV in HSE06 into 1.80 eV.", "Some polarisation reaches 1 per μm at 2.08 eV, and at 2.18 eV all of them do, a spread of 0.10 eV. The first polarisation lies perpendicular to the bc plane and the last along c, 89° apart.", "Up to 9 eV, the mean ε₂, smoothed by 0.1 eV, has peaks of 7.9 at 2.8 eV, 9.0 at 4.4 eV and 5.6 at 7.1 eV.", "Light of 589 nm lies above the direct gap, so the index there is the real part of a complex one, which we haven't tested and which can change fast with the wavelength. The mean index rises by 0.5727 from 656 to 486 nm, for an Abbe number of 3.8, which doesn't count, since the crystal absorbs at or near those wavelengths.", "Sunlight (AM1.5G) offers 19.6 mA/cm² above the band gap of 1.80 eV, of which a film 500 nm thick on a mirror, with no reflection at its front, absorbs 12.3 by direct transitions. With only the radiative loss of a perfect absorber with that gap, a film's efficiency would be 16.9%.", "Without the coupling, by the same functional and shift, absorption would reach 1 per μm at 2.67 eV, which is 0.41 eV above its band gap of 2.26 eV; the spread between polarisations would be 0.30 eV; the index at 589 nm would be 2.80; a film's efficiency would be 8.3%."]}, "run_times": {"this_property": ["r²SCAN single point, 2 runs (8 atoms): 14 s (32 k-points) and 34 s (140 k-points) on 4 vCPUs (Intel Xeon).", "r²SCAN single point with band energies (8 atoms, 32 k-points, bands at 97 k-points): 11 s on 16 vCPUs (Intel Xeon).", "r²SCAN single point with band energies, 2 runs (8 atoms, 32 k-points): 15 s (bands at 8 k-points) and 22 s (bands at 34 k-points) on 4 vCPUs (Intel Xeon).", "HSE06 single point with band energies (8 atoms, 45 k-points, bands at 7 k-points): 31 s on 32 vCPUs (Intel Xeon).", "r²SCAN+SOC single point with band energies (8 atoms, 32 k-points, with a search for the band edges over many further k-points): 6.2 min on 16 vCPUs (Intel Xeon).", "r²SCAN+SOC single point with independent-particle optics (8 atoms, 50 k-points, 1,350-point k-mesh for the optics, 124 empty bands): 23 min on 32 vCPUs (Intel Xeon).", "r²SCAN single point with independent-particle optics (8 atoms, 50 k-points, 1,350-point k-mesh for the optics, 62 empty bands): 3.1 min on 16 vCPUs (Intel Xeon).", "r²SCAN single point with independent-particle optics (8 atoms, 60 k-points, 62 empty bands, k·p interpolation between the k-points): 10 min on 4 vCPUs (Intel Xeon).", "Together these used 16 vCPU-hours."]}}